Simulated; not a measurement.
{"formula": "MgHg4S5", "space_group": "P3m1", "property": "infrared spectrum", "method": {"name": "r²SCAN+rVV10, from the harmonic vibrations at Γ and the Born charges, with the response to a field in r²SCAN", "program": "dft", "known_error": "In our tests of r²SCAN on 200 measured infrared and Raman lines of 41 crystals, half of the frequencies were within 1.6% and nine in ten within 7%, soft ones worst, but no intensity was compared with a measurement."}, "notes": ["By symmetry, the optical modes are 19A1 + 19E, seen in both Raman and infrared spectra.", "Only a few kinds of bond are examined in naming a mode's motion, so it may also stretch others.", "The lines are at their harmonic, transverse frequencies. Stability away from Γ wasn't calculated. Intensities are areas, averaged over directions and for a mole of the formula as it's written. A relative one has the largest as 100. Brackets give the direction of the field that is absorbed. Only the main shares of the kinetic energy are given.", "The remaining notes are on the crystal's structure and ground state.", "The ground state's two gaps alone don't show whether spin–orbit coupling has inverted the bands."], "caution": "Some of these results are doubtful; see the notes after them.", "values": {"infrared_active_lines": 38, "strongest_line_cm-1": null}, "structure": {"cell": {"a": 4.138, "c": 33.705}, "sites": [["Mg", "1a", 0, 0, 0], ["Mg", "1a", 0, 0, 0.1949], ["Hg", "1a", 0, 0, 0.3927], ["Hg", "1a", 0, 0, 0.596], ["Hg", "1a", 0, 0, 0.7995], ["Hg", "1b", "1/3", "2/3", 0.0954], ["Hg", "1b", "1/3", "2/3", 0.2905], ["Hg", "1b", "1/3", "2/3", 0.4943], ["Hg", "1b", "1/3", "2/3", 0.6977], ["Hg", "1b", "1/3", "2/3", 0.901], ["S", "1a", 0, 0, 0.1221], ["S", "1a", 0, 0, 0.3169], ["S", "1a", 0, 0, 0.5203], ["S", "1a", 0, 0, 0.7237], ["S", "1a", 0, 0, 0.9272], ["S", "1b", "1/3", "2/3", 0.0196], ["S", "1b", "1/3", "2/3", 0.2145], ["S", "1b", "1/3", "2/3", 0.4185], ["S", "1b", "1/3", "2/3", 0.622], ["S", "1b", "1/3", "2/3", 0.8254]], "relaxed_in": "r²SCAN+rVV10", "starting_structure": "a calculated one from the Alexandria database"}, "ground_state": {"method": "r²SCAN+rVV10", "program": "dft", "energy_above_hull_meV_per_atom": 52, "magnetic_order": "none"}, "notes_on_the_results": {"notes": ["In r²SCAN+rVV10 the least direct gap is only 0.18 eV, under our limit of 0.3 eV, below which the response to a field may not be converged. So the spectrum's numbers are only as calculated, and none but the number of lines counts as a value.", "The Born charges, as means over directions and each element's atoms, are 2.23 for Mg, 2.66 for Hg and −2.58 for S. A line's dipole needn't follow from the mean Born charges, since their principal values run from 1.81 to 3.08 for Mg and from −3.02 to −1.89 for S.", "The lowest frequency is too near zero to tell whether the crystal would distort, since for such a vibration a real one under 20 cm⁻¹ can't be told from an imaginary one.", "Spin–orbit coupling may invert the bands, and these values, which leave it out, could then be far off.", "The remaining notes are on the crystal's structure and ground state.", "In r²SCAN+rVV10, a gap as narrow as this crystal's is often half the real one, or less."]}, "run_times": {"this_property": ["r²SCAN+rVV10 finite-difference Γ-point phonons with their ground state (20 atoms, 144 k-points): 9.6 min on 16 vCPUs (AMD EPYC).", "r²SCAN DFPT permittivity and Born charges with their ground state (20 atoms, 144 k-points, 576-point k-mesh for the density and further k-points of its own for the field's response): 2.8 min on 16 vCPUs (AMD EPYC).", "Together these used 3.3 vCPU-hours."]}}